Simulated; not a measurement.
{"formula": "CaMn(SeO4)2", "space_group": "R-3", "property": "effective masses", "method": {"name": "r²SCAN+U without spin–orbit coupling or phonons, as the bare bands' conductivity masses, averaged over each edge's carriers at 300 K", "program": "The DFT code and BoltzTraP2 26.3.1"}, "notes": ["A carrier's mass is the harmonic mean over directions.", "The distance to the next band is the least at one k-point, among the states within 0.1 eV of the edge.", "A density-of-states mass is that of one band with both spins which would hold as many carriers.", "The moments are held in their order, which a real crystal may have lost at 300 K. Another order, even of nearly the same energy, can halve or double a heavy mass.", "These masses can depend strongly on the U, and with the same U two codes differed by a quarter in one of our tests. Real carriers in such a crystal may hop as small polarons, which are left out.", "Coordinates of k are in the reciprocal axes of the conventional cell.", "The remaining notes are on the crystal's structure and ground state.", "In our tests on oxides of divalent Mn or Ni, the gap in r²SCAN with a U was mostly too narrow, by up to 1.8 eV.", "r²SCAN+U can choose the wrong magnetic order, or give one to a crystal that really has none."], "caution": "Some of these results are doubtful; see the notes after them.", "values": {"electron_mass_mₑ": 0.48, "electron_masses_by_direction_mₑ": {"in the ab plane": 0.45, "along c": 0.55}, "electron_density_of_states_mass_mₑ": 0.3, "effective_density_of_conduction_states_at_300_K_per_cm3": 4.1e+18, "conduction_bottom_at": "Γ", "distance_to_the_next_conduction_band_of_its_spin_eV": 1.52, "distance_to_the_conduction_bottom_of_the_other_spin_eV": 0.24, "hole_mass_mₑ": 5.8, "hole_masses_by_direction_mₑ": {"in the ab plane": 4.3, "along c": 20}, "hole_density_of_states_mass_mₑ": 6.9, "effective_density_of_valence_states_at_300_K_per_cm3": 4.5e+20, "valence_top_at": "zone-boundary point k = (0.5, 0, 0.5)", "distance_to_the_next_valence_band_of_its_spin_eV": 0.05, "distance_to_the_valence_top_of_the_other_spin_eV": 1.48}, "structure": {"cell": {"a": 4.966, "c": 21.238}, "sites": [["Ca", "3a", 0, 0, 0], ["Mn", "3b", 0, 0, 0.5], ["Se", "6c", 0, 0, 0.2509], ["O", "6c", 0, 0, 0.3283], ["O", "18f", -0.0181, 0.3084, 0.2284]], "relaxed_in": "r²SCAN+U (U = 1.7 eV on Mn)", "starting_structure": "a guess, made by putting other elements into a known structure and scaling its cell"}, "ground_state": {"method": "r²SCAN+U", "program": "dft", "energy_above_hull_meV_per_atom": 125, "magnetic_order": "ferromagnetic", "kind_of_order_is_decided_in_this_method": false}, "notes_on_the_results": {"notes": ["The remaining notes are on the crystal's structure and ground state.", "The magnetic order is undecided, since the lowest states are too close to rank with confidence.", "The gap depends on the order: in r²SCAN+U and on the same k-points, another state, with opposed spins and no net moment, has a gap that is 0.13 eV wider."], "on_the_method": {"known_error": "We have no test on magnets or on bands as narrow as its holes', whose masses depend strongly on the functional and the U, and whose real carriers often hop as small polarons."}}, "run_times": {"this_property": ["r²SCAN+U single point with band energies, 6 runs (12 atoms, 256 k-points, spin-polarised): from 9 s (bands at 17 k-points) to 23 s (bands at 320 k-points) on 16 vCPUs (AMD EPYC), summing to 82 s.", "BoltzTraP2, band interpolation and Boltzmann transport (12 atoms, 4 bands, 489 irreducible k-points): 34 s on 4 vCPUs (AMD EPYC).", "Together these used 24 vCPU-minutes."]}}